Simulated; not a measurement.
{"formula": "Co2Si", "space_group": "Pnma", "property": "relaxed structure and ground state", "method": {"name": "MS2", "program": "VASP 6.6.1", "in_general": "The crystal is relaxed with density functional theory in VASP, a plane-wave PAW code, using MS2, a meta-GGA functional, with spin. DFT starts from a learned potential's guess (PET-MAD or PET-OMat) where that lies near the starting structure, and from the starting structure too where the guess goes far. A few collinear magnetic orders are tried wherever a moment survives, and the relaxation keeps the starting symmetry unless such an order lowers it. All this is at 0 K, for perfectly ordered crystals, without zero-point energy, spin–orbit coupling, a Hubbard U or long-range dispersion forces. VASP gives the energies, forces and stresses, and our own optimiser moves the atoms and the cell, with the stress corrected for the finite cutoff. In our tests, runs on one structure settled in states up to 0.17 eV per atom apart, and volumes were up to 8% too small.", "caveats": ["In our tests on magnetic metals, MS2's runs in VASP on one structure settled in states up to 0.17 eV per atom apart."]}, "values": {"volume_Å3_per_atom": 10.42, "density_g_per_cm3": 7.76, "formation_energy_eV_per_atom": -0.309, "band_gap_eV": 0.0, "magnetic_order": "antiferromagnetic", "net_spin_moment_μB_per_formula_unit": 0.0, "largest_atomic_spin_moment_μB": 0.76}, "structure": {"cell": {"a": 4.82, "b": 3.693, "c": 7.024}, "sites": [["Co", "4c", 0.0446, 0.25, 0.2228], ["Co", "4c", 0.1703, 0.25, 0.5648], ["Si", "4c", 0.1951, 0.25, 0.896]], "relaxed_in": "MS2", "starting_structure": "a measured one from the Crystallography Open Database", "before_relaxation": {"space_group": "Pnma", "cell": {"a": 4.918, "b": 3.738, "c": 7.109}, "sites": [["Co", "4c", 0.038, 0.25, 0.218], ["Co", "4c", 0.174, 0.25, 0.562], ["Si", "4c", 0.202, 0.25, 0.889]]}}, "measured": ["Measured at an unlisted temperature: a = 4.918 Å, b = 3.738 Å and c = 7.109 Å (Wyckoff, Crystal Structures, volume 1, 1963; COD 9009209). The relaxed volume is 4.3% smaller. In the measured cell, the relaxed fractional coordinates put every atom within 0.06 Å of its measured place."], "notes_on_the_results": {"notes": ["Relaxed Co₂Si: space group Pnma, 12 atoms in the primitive cell, 10.42 Å³ per atom, 7.76 g/cm³", "Neighbours: Co1 has 5 Si (2 at 2.33, 1 at 2.41 and 2 at 2.54 Å) and 8 Co at 2.44 to 2.71 Å. Co2 has 5 Si at 2.29 to 2.54 Å and 8 Co at 2.48 to 2.71 Å. Si has 10 Co at 2.29 to 2.54 Å. The shortest Si–Si distance is 3.01 Å.", "Formation energy: −0.309 eV per atom, from ferromagnetic fcc Co (space group Fm-3m, not its usual form) and Si (space group Fd-3m).", "Magnetism: antiferromagnetic, with no net moment. Spins are parallel out to 2.48 Å, and opposed in half of the Co1–Co2 pairs at 2.56 Å and in half at 2.59 Å. The spins form (010) layers 1.8 Å apart, two up and two down. The moments within atomic spheres, whose radii are about 0.4 of each atom's shortest bond and so grow with it, are Co1 ±0.76, Co2 ±0.57 μB.", "This is the lowest state found from 52 collinear starts (one more did not converge). On the structure relaxed from parallel spins, rougher runs with fewer k-points give the states these energies in meV per Co, by the share of pairs that are opposed: this order (none of Co1–Co1 at 2.43 Å, none of Co1–Co2 at 2.47 Å, half at 2.57 Å and none of Co2–Co2 at 3.53 Å), −21; none of Co1–Co1 at 2.43 Å, none of Co1–Co2 at 2.47 Å, half at 2.57 Å and all of Co2–Co2 at 3.53 Å, −18.7; none of Co1–Co1 at 2.43 Å, none of Co1–Co2 at 2.47 Å, all at 2.57 Å and none of Co2–Co2 at 3.53 Å, −12.6; parallel, 0; all of Co1–Co1 at 2.43 Å, none of Co1–Co2 at 2.47 Å, half at 2.57 Å and all of Co2–Co2 at 3.53 Å, +13.5. With each relaxed and with the full k-points, this state lies 25 meV per Co below parallel spins. The list leaves out further states, from −1.5 up.", "Band gap (MS2): none, as the valence and conduction bands overlap, by at least 0.13 eV. The density of states at the Fermi level, averaged over about 0.1 eV, is 0.22 per eV per atom."]}, "run_times": {"this_calculation": ["VASP, MS2 single point, 12 runs (12 atoms, light settings): from 6.7 min (36 k-points, spin-polarised) to 46 min (210 k-points, spin-polarised) on 4 vCPUs, summing to 5.0 h.", "VASP, MS2 single point, 46 runs (spin-polarised): from 7.2 min (12 atoms, 240 k-points, light settings) to 3.8 h (12 atoms, 210 k-points, light settings) on 16 vCPUs, summing to 23 h.", "The learned potential PET-OMat, finite-difference Hessian to precondition DFT's relaxation, 9 runs: from 11 s (12 atoms) to 14 s (24 atoms) on 4 vCPUs (AMD EPYC), summing to 1.9 min.", "VASP, MS2 relaxation, 7 runs (12 atoms, spin-polarised): from 23 min (144 k-points, 4 steps) to 5.9 h (144 k-points, 12 steps) on 16 vCPUs, summing to 9.8 h.", "VASP, MS2 relaxation, 2 runs (24 atoms, spin-polarised, 4 steps): 52 min (72 k-points) and 73 min (96 k-points) on 32 vCPUs (AMD EPYC).", "VASP, MS2 single point, unfinished (24 atoms, 120 k-points, spin-polarised, light settings): 6.0 h on 16 vCPUs (AMD EPYC).", "VASP, MS2 single point, with its SCF unconverged (12 atoms, 210 k-points, spin-polarised, light settings): 1.9 h on 16 vCPUs (AMD EPYC).", "VASP, check of an input that wasn't run, unfinished, 2 runs: 2 to 3 s each on 16 vCPUs (AMD EPYC).", "VASP, MS2 relaxation, with its SCF unconverged (12 atoms, 144 k-points, spin-polarised): 3.4 h on 16 vCPUs (AMD EPYC).", "VASP, MS2 single point with band energies (24 atoms, 200 k-points, bands at 272 k-points, spin-polarised): 80 min on 32 vCPUs (Intel Xeon).", "Together these used 840 vCPU-hours."]}}